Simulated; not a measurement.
{"formula": "Cd2FeGeO4", "space_group": "P1", "property": "phonon spectrum", "method": {"name": "harmonic phonons by finite displacements in r²SCAN+U", "program": "The DFT code for the forces and phonopy 4.13 for the dynamical matrices, with our own scripts for the force constants, their interpolation and the sums", "known_error": "In our tests of r²SCAN on magnetic insulators, mostly with a U, the highest optical frequency at Γ, without any longitudinal shift, was typically 1% from the measured one and at worst 35% (17 crystals), and the entropy, which lacks the spins' part, up to 22% too low (4). Those tests had phonopy's usual interpolation, and not this one, which hasn't been tested against measurement. It's least sure for the softest sound waves, which it can make too stiff or too soft, and so for the displacements, above all in layers, chains or molecules."}, "notes": ["The force constants are from frozen waves at 8 distinct wavevectors, on a superlattice that is at least 10 Å across.", "The LO–TO splitting is from Born charges and ε∞ found by perturbation theory with PBEsol+U, on the crystal as relaxed in PBEsol+U, with a U of 3.5 eV on Fe, so the longitudinal modes and the highest frequency are less sure than the rest.", "The optical frequencies at Γ are without the shift of the longitudinal modes.", "The sums over the modes are given whether or not the crystal survives to each temperature, and leave out anharmonicity, thermal expansion and the spins' part.", "An instability between the calculated wavevectors could be missed, as could a weak one to a uniform strain.", "The Debye temperature is that of a Debye spectrum with the same mean frequency, and can lie far from the usual one, which rests on the sound waves.", "Wavevectors q are in the reciprocal axes of the conventional cell.", "The remaining notes are on the crystal's structure and ground state.", "In our tests on oxides, the gap in r²SCAN with a U missed measured ones by 0.5 eV on average, and was about as often too wide as too narrow.", "r²SCAN+U can choose the wrong magnetic order, or give one to a crystal that really has none."], "structure": {"cell": {"a": 5.121, "b": 5.21, "c": 5.386, "alpha": 64.24, "beta": 65.43, "gamma": 61.68}, "sites": [["Cd", "1a", 0, 0, 0], ["Cd", "1a", 0.213, 0.2182, 0.2254], ["Fe", "1a", 0.8024, 0.6492, 0.8142], ["Ge", "1a", 0.5069, 0.4673, 0.5311], ["O", "1a", 0.1727, 0.4789, 0.4968], ["O", "1a", 0.4034, 0.6246, 0.8064], ["O", "1a", 0.6597, 0.7136, 0.2064], ["O", "1a", 0.7823, 0.1005, 0.6288]], "relaxed_in": "r²SCAN+U (U = 2.5 eV on Fe)", "starting_structure": "a calculated one from the Alexandria database"}, "values": {"has_imaginary_modes": false, "highest_frequency_cm-1": 738, "optical_frequencies_at_gamma_cm-1": [71, 90, 102, 113, 135, 141, 176, 185, 202, 216, 230, 285, 288, 321, 346, 378, 398, 654, 672, 691, 723], "highest_longitudinal_frequency_at_gamma_cm-1": 735, "frequencies_at_zone_boundary_cm-1": {"q = (0, 1/2, 1/2)": [35, 60, 77, 83, 94, 102, 118, 150, 154, 173, 190, 199, 219, 226, 291, 295, 328, 352, 389, 437, 653, 683, 698, 729], "q = (1/2, 1/2, 1/2)": [35, 47, 63, 74, 96, 107, 114, 135, 159, 170, 181, 190, 212, 225, 290, 296, 313, 340, 408, 430, 655, 691, 698, 725], "q = (0, 1/2, 0)": [43, 61, 65, 73, 100, 111, 118, 155, 159, 183, 188, 201, 222, 225, 282, 308, 315, 378, 382, 427, 653, 683, 714, 723], "q = (1/2, 0, 0)": [46, 66, 72, 78, 94, 96, 113, 154, 164, 172, 181, 194, 218, 238, 274, 289, 325, 364, 397, 435, 655, 679, 714, 734], "q = (1/2, 1/2, 0)": [46, 57, 73, 78, 86, 103, 116, 143, 156, 170, 188, 199, 214, 216, 282, 302, 339, 360, 386, 412, 652, 693, 707, 718], "q = (1/2, 0, 1/2)": [47, 69, 79, 83, 90, 109, 122, 133, 149, 168, 186, 215, 219, 230, 267, 311, 331, 355, 403, 421, 656, 688, 709, 723], "q = (0, 0, 1/2)": [52, 58, 64, 75, 92, 95, 116, 152, 156, 179, 200, 203, 208, 220, 276, 299, 329, 363, 387, 438, 669, 678, 707, 738]}, "dispersion_cm-1": {"(ζ, 0, 0)": {"ζ = 0": [0, 0, 0, 71, 93, 105, 115, 141, 154, 179, 186, 204, 225, 242, 288, 295, 323, 346, 387, 441, 657, 672, 710, 729], "ζ = 1/8*": [21, 24, 45, 71, 89, 104, 115, 138, 154, 179, 189, 205, 223, 239, 286, 294, 323, 349, 388, 441, 656, 673, 711, 729], "ζ = 1/4*": [38, 45, 67, 81, 85, 100, 115, 133, 157, 180, 193, 204, 217, 237, 283, 291, 323, 356, 391, 439, 656, 676, 712, 731], "ζ = 3/8*": [45, 60, 69, 80, 95, 97, 117, 139, 161, 179, 186, 196, 217, 238, 277, 289, 324, 362, 395, 437, 655, 678, 714, 733], "ζ = 1/2": [46, 66, 72, 78, 94, 96, 113, 154, 164, 172, 181, 194, 218, 238, 274, 289, 325, 364, 397, 435, 655, 679, 714, 734]}, "(0, ζ, 0)": {"ζ = 0": [0, 0, 0, 72, 94, 104, 114, 141, 174, 181, 186, 202, 222, 237, 285, 311, 321, 356, 379, 418, 657, 684, 714, 727], "ζ = 1/8*": [21, 24, 44, 70, 92, 103, 113, 140, 170, 185, 189, 203, 222, 235, 284, 310, 320, 359, 379, 420, 657, 684, 714, 726], "ζ = 1/4*": [37, 43, 66, 78, 92, 101, 114, 135, 164, 186, 197, 205, 221, 228, 282, 309, 318, 367, 381, 423, 655, 683, 714, 725], "ζ = 3/8*": [43, 55, 65, 77, 95, 115, 118, 138, 160, 185, 199, 201, 222, 224, 282, 308, 316, 375, 382, 426, 654, 683, 714, 724], "ζ = 1/2": [43, 61, 65, 73, 100, 111, 118, 155, 159, 183, 188, 201, 222, 225, 282, 308, 315, 378, 382, 427, 653, 683, 714, 723]}, "(0, 0, ζ)": {"ζ = 0": [0, 0, 0, 74, 91, 108, 113, 139, 154, 177, 187, 202, 223, 237, 287, 313, 323, 356, 378, 434, 670, 686, 698, 728], "ζ = 1/8*": [18, 23, 41, 74, 90, 107, 112, 137, 154, 179, 189, 201, 223, 234, 286, 310, 325, 357, 379, 434, 670, 684, 700, 730], "ζ = 1/4*": [35, 42, 58, 81, 91, 107, 110, 130, 156, 182, 194, 200, 219, 227, 283, 305, 327, 360, 383, 436, 669, 682, 704, 733], "ζ = 3/8*": [48, 53, 61, 77, 91, 102, 118, 137, 157, 182, 198, 200, 213, 222, 279, 301, 329, 362, 386, 437, 669, 679, 706, 737], "ζ = 1/2": [52, 58, 64, 75, 92, 95, 116, 152, 156, 179, 200, 203, 208, 220, 276, 299, 329, 363, 387, 438, 669, 678, 707, 738]}}, "density_of_states": {"bin_width_cm-1": 40, "percent_of_modes": [1, 14, 13, 8, 11, 11, 1, 8, 6, 5, 5, 0, 0, 0, 0, 0, 5, 8, 4]}, "mean_frequency_cm-1": 280, "mean_frequency_by_element_cm-1": {"Cd": 99, "Fe": 174, "Ge": 282, "O": 397}, "debye_temperature_of_the_mean_frequency_K": 538, "widest_gap_cm-1": 196, "branch_groups": [{"branches": 14, "range_cm-1": [0, 243], "kinetic_energy_percent": {"Cd": 42, "O": 26, "Fe": 19, "Ge": 13}}, {"branches": 6, "range_cm-1": [267, 456], "kinetic_energy_percent": {"O": 82, "Ge": 10}}, {"branches": 4, "range_cm-1": [652, 738], "kinetic_energy_percent": {"O": 87, "Ge": 13}}], "zero_point_energy_meV_per_atom": 52.1, "vibrational_free_energy_meV_per_atom": {"50 K": 52, "100 K": 48, "200 K": 33, "298 K": 9, "600 K": -104, "1000 K": -310}, "vibrational_entropy_J_per_K_mol_atoms": {"50 K": 3.4, "100 K": 9.4, "200 K": 19.8, "298 K": 27.5, "600 K": 43.1, "1000 K": 55.4}, "isochoric_heat_capacity_J_per_K_mol_atoms": {"50 K": 5.9, "100 K": 11.8, "200 K": 17.8, "298 K": 20.7, "600 K": 23.6, "1000 K": 24.4}, "isochoric_specific_heat_at_298_K_J_per_g_K": 0.396, "mean_on_site_force_constant_N_per_m": {"Cd": 86, "Fe": 124, "Ge": 521, "O": 190}, "rms_displacement_along_one_axis_at_298_K_Å": {"Cd": 0.115, "Fe": 0.1, "Ge": 0.078, "O": 0.102}, "rms_displacement_along_one_axis_at_0_K_Å": {"Cd": 0.044, "Fe": 0.047, "Ge": 0.037, "O": 0.062}, "rms_displacement_by_axis_at_298_K_Å": {"Cd": {"a": 0.109, "b": 0.098, "c": 0.114}, "Fe": {"a": 0.096, "b": 0.091, "c": 0.099}, "Ge": {"a": 0.077, "b": 0.077, "c": 0.076}, "O": {"a": 0.098, "b": 0.101, "c": 0.098}}}, "ground_state": {"method": "r²SCAN+U", "program": "dft", "energy_above_hull_meV_per_atom": 158, "magnetic_order": "antiferromagnetic"}, "notes_on_the_results": {"notes": ["For the interpolation, each force constant, apart from the dipoles' part, which is summed by Ewald's method, is shared among its pair's periodic images, with weights that fall as the seventh power of their distance, and the shares are then adjusted to meet Born and Huang's conditions of rotational invariance and zero stress. That leaves the modes at the superlattice's own wavevectors as they were calculated.", "The zone's boundary is listed only where a wave doubles the cell. The softest mode there has 89% of its kinetic energy on Cd. Cd moves furthest.", "The forces are those of its calculated antiferromagnetic order at 0 K.", "The dispersion's lines are in the reciprocal axes of the conventional cell, and run from Γ up to the wave that doubles the primitive cell. A point with * is interpolated, which is least sure for the lowest branches, and can make a real mode imaginary, or an imaginary one real. At ζ = 0 the longitudinal modes have their shift for that direction."]}, "run_times": {"this_property": ["r²SCAN+U single point, 226 runs (spin-polarised): from 22 s (16 atoms, 108 k-points) to 5.8 min (32 atoms, 54 k-points) on 16 vCPUs, summing to 4.5 h.", "PBEsol+U single point, 4 runs (16 atoms, spin-polarised): from 25 s (24 k-points, light settings) to 60 s (48 k-points) on 4 vCPUs (Intel Xeon), summing to 2.6 min.", "PBEsol+U single point, 2 runs (16 atoms, spin-polarised): 39 s (192 k-points) and 1.8 min (196 k-points) on 16 vCPUs (Intel Xeon).", "PBEsol+U search for the lowest filling of the orbitals, 2 runs (16 atoms, 18 k-points, spin-polarised, light settings): 28 to 55 s each on 4 vCPUs (Intel Xeon).", "PBEsol+U relaxation (16 atoms, 90 k-points, spin-polarised, 8 steps): 37 s on 16 vCPUs (Intel Xeon).", "PBEsol+U single point with band energies, 2 runs (16 atoms, 196 k-points, spin-polarised): 24 s (bands at 29 k-points) and 2.9 min (bands at 305 k-points) on 16 vCPUs.", "PBEsol+U DFPT permittivity and Born charges with their ground state (16 atoms, 108 k-points, further k-points of its own for the field's response, spin-polarised): 3.9 min on 16 vCPUs (Intel Xeon).", "phonopy, phonon spectrum and thermal properties from given force constants (8 atoms): 4 s on 4 vCPUs (AMD EPYC).", "phonopy, phonon spectrum and thermal properties from given force constants (8 atoms): 29 s on 1 vCPU (Intel Xeon).", "phonopy, phonon density of states from given force constants (8 atoms): 13 s on 1 vCPU (Intel Xeon).", "phonopy, phonon dispersion from given force constants (8 atoms): 1 s on 1 vCPU (Intel Xeon).", "Together these used 75 vCPU-hours."]}}